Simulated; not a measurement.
{"formula": "C7H6ClN5Zn", "space_group": "Cc", "property": "spin–orbit splittings at the band edges", "method": {"name": "r²SCAN with spin–orbit coupling", "program": "dft", "known_error": "In our tests on 11 semiconductors with no atom heavier than tellurium, r²SCAN's split-off energies were typically 5% under the measured ones (in Carrier and Wei, arXiv:cond-mat/0403409), while its gaps are usually too narrow, and its spin splittings have had only one test against measurement (Sakano et al., arXiv:1205.3005)."}, "notes": ["The bands, and so the gap, were made self-consistent with spin–orbit coupling, with no atom moved.", "Coordinates of k are in the reciprocal axes of the conventional cell.", "The remaining notes are on the crystal's structure and ground state.", "The gap in r²SCAN+rVV10 is typically 20 to 30% too narrow, by our tests."], "structure": {"cell": {"a": 7.047, "b": 15.741, "c": 8.455, "beta": 101.37}, "sites": [["Zn", "4a", 0.0004, 0.1394, 0.0019], ["C", "4a", 0.049, 0.4838, 0.6748], ["C", "4a", 0.0897, 0.4304, 0.1629], ["C", "4a", 0.1709, 0.4249, 0.6259], ["C", "4a", 0.2518, 0.4057, 0.1034], ["C", "4a", 0.2589, 0.2608, 0.2231], ["C", "4a", 0.3082, 0.3138, 0.0916], ["C", "4a", 0.3667, 0.4688, 0.056], ["N", "4a", 0.1327, 0.1652, 0.353], ["N", "4a", 0.1385, 0.1948, 0.2042], ["N", "4a", 0.2442, 0.2116, 0.4582], ["N", "4a", 0.326, 0.2722, 0.3805], ["N", "4a", 0.3265, 0.4485, 0.567], ["H", "4a", -0.0053, 0.3836, 0.2006], ["H", "4a", 0.1454, 0.3571, 0.6315], ["H", "4a", 0.2381, 0.2865, 0.9756], ["H", "4a", 0.4641, 0.3104, 0.0963], ["H", "4a", 0.4236, 0.0366, 0.2209], ["H", "4a", 0.4941, 0.4531, 0.0078], ["Cl", "4a", 0.2102, 0.0928, 0.8616]], "relaxed_in": "r²SCAN+rVV10", "starting_structure": "a measured one from the Crystallography Open Database"}, "values": {"r²SCAN_gap_without_the_coupling_eV": 3.71, "r²SCAN_gap_with_the_coupling_eV": 3.7, "valence_top_at": "near k = (0, 0.33, 0)", "conduction_bottom_at": "Γ", "valence_spin_splitting_meV": 7, "valence_spin_splitting_coefficient_α_eV_Å": "under 0.05", "conduction_spin_splitting_meV": 0, "conduction_spin_splitting_coefficient_α_eV_Å": "under 0.05"}, "ground_state": {"method": "r²SCAN+rVV10", "program": "dft", "energy_above_hull_meV_per_atom": 230, "magnetic_order": "none"}, "notes_on_the_results": {"notes": ["Without the coupling, neither edge is a threefold level that lies clear of the other bands, so no split-off energy is given.", "Spins at the valence edge: the band's two branches lie 7.0 meV apart. The edge lies 0.133 Å⁻¹ from Γ, where time reversal makes them meet, and 3.2 meV higher than the band there. Near Γ they have no splitting that is linear in k, or one with a coefficient under 0.05 eV Å. The fit gives about 0.031, which is too small to be resolved here.", "Spins at the conduction edge: the band's two branches lie within 1 meV of each other. Near Γ they have no splitting that is linear in k, or one with a coefficient under 0.05 eV Å."]}, "run_times": {"this_property": ["r²SCAN single point (40 atoms, 24 k-points): 21 s on 4 vCPUs (AMD EPYC).", "r²SCAN single point (40 atoms, 96 k-points): 28 s on 16 vCPUs (AMD EPYC).", "r²SCAN single point with band energies, 2 runs (40 atoms, 24 k-points): 13 s (bands at 5 k-points) and 24 s (bands at 66 k-points) on 16 vCPUs (AMD EPYC).", "r²SCAN+SOC single point with band energies (40 atoms, 24 k-points, with a search for the band edges over many further k-points): 79 s on 16 vCPUs (AMD EPYC).", "Together these used 40 vCPU-minutes."]}}